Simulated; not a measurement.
{"formula": "Y2NiB4O10", "space_group": "P2_1/c", "property": "effective masses", "method": {"name": "r²SCAN+U without spin–orbit coupling or phonons, as the bare bands' conductivity masses, averaged over each edge's carriers at 300 K", "program": "The DFT code and BoltzTraP2 26.3.1"}, "notes": ["A carrier's mass is the harmonic mean over directions.", "The distance to the next band is the least at one k-point, among the states within 0.1 eV of the edge.", "A density-of-states mass is that of one band with both spins which would hold as many carriers.", "The moments are held in their order, which a real crystal may have lost at 300 K. Another order, even of nearly the same energy, can halve or double a heavy mass.", "Values are capped at 50 mₑ. A heavier mass is only rough, and the interpolation's noise can make it far too light.", "These masses can depend strongly on the U, and with the same U two codes differed by a quarter in one of our tests. Real carriers in such a crystal may hop as small polarons, which are left out.", "Coordinates of k are in the reciprocal axes of the conventional cell.", "The remaining notes are on the crystal's structure and ground state.", "In our tests on oxides of divalent Mn or Ni, the gap in r²SCAN with a U was mostly too narrow, by up to 1.8 eV.", "r²SCAN+U can choose the wrong magnetic order, or give one to a crystal that really has none."], "caution": "Some of these results are doubtful; see the notes after them.", "values": {"electron_mass_mₑ": "over 50", "electron_masses_by_direction_mₑ": {"at 28° from [101]": "over 50", "along b": "over 50", "at 11° from [10−1]": "over 50"}, "electron_density_of_states_mass_mₑ": 18, "effective_density_of_conduction_states_at_300_K_per_cm3": 1.9e+21, "conduction_bottom_at": "Γ", "distance_to_the_next_conduction_band_of_its_spin_eV": 0.0, "distance_to_the_conduction_bottom_of_the_other_spin_eV": 1.39, "hole_mass_mₑ": 6.0, "hole_masses_by_direction_mₑ": {"along [101]": 4.2, "along b": 6.3, "at 24° from a": 9.8}, "hole_density_of_states_mass_mₑ": 4.3, "effective_density_of_valence_states_at_300_K_per_cm3": 2.2e+20, "valence_top_at": "zone-boundary point k = (0.5, 0, 0)", "distance_to_the_next_valence_band_of_its_spin_eV": 0.0, "distance_to_the_valence_top_of_the_other_spin_eV": 0.4}, "structure": {"cell": {"a": 4.516, "b": 7.241, "c": 9.372, "beta": 91.37}, "sites": [["Y", "4e", 0.0041, 0.1011, 0.6653], ["Ni", "2a", 0, 0, 0], ["B", "4e", 0.4639, 0.0966, 0.1601], ["B", "4e", 0.4716, 0.7363, 0.0856], ["O", "4e", 0.2236, 0.5964, 0.3344], ["O", "4e", 0.2509, 0.6095, 0.0401], ["O", "4e", 0.3222, 0.5913, 0.6423], ["O", "4e", 0.3285, 0.1714, 0.2939], ["O", "4e", 0.3326, 0.2061, 0.0362]], "relaxed_in": "r²SCAN+U (U = 2.4 eV on Ni)", "starting_structure": "a guess, made by putting other elements into another crystal's structure, and relaxing or resizing it with learned potentials"}, "ground_state": {"method": "r²SCAN+U", "program": "dft", "energy_above_hull_meV_per_atom": 0, "magnetic_order": "ferromagnetic", "kind_of_order_is_decided_in_this_method": false}, "notes_on_the_results": {"notes": ["Electrons, whose edge lies at Γ: 51 mₑ at 28° from [101], 130 along b and 310 at 11° from [10−1], with a harmonic mean of 98. Their density-of-states mass, that of one band with both spins which would hold as many carriers as all their valleys do, is 17.9 mₑ. At the edge's own wavevector, the next band of its spin lies 0.05 eV higher. Among the states within 0.1 eV of the edge, that vertical distance falls to zero. The other spin's edge lies about 1.39 eV higher.", "The remaining notes are on the crystal's structure and ground state.", "The magnetic order is undecided, since the lowest states are too close to rank with confidence.", "The gap depends on the order: in r²SCAN+U and on the same k-points, another state, with opposed spins and no net moment, has a gap that is 0.09 eV wider."], "on_the_method": {"known_error": "We have no test on magnets or on bands as narrow as its electrons' and holes', whose masses depend strongly on the functional and the U, and whose real carriers often hop as small polarons."}}, "run_times": {"this_property": ["r²SCAN+U single point with band energies, 6 runs (34 atoms, 120 k-points, spin-polarised): from 26 s (bands at 12 k-points) to 87 s (bands at 320 k-points) on 16 vCPUs (AMD EPYC), summing to 6.0 min.", "BoltzTraP2, band interpolation and Boltzmann transport (34 atoms, 10 bands, 470 irreducible k-points): 27 s on 4 vCPUs (AMD EPYC).", "Together these used 98 vCPU-minutes."]}}